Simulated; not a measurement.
{"formula": "CoZn2Ga", "space_group": "Pmmn", "property": "magnetic ground state among collinear orders", "method": {"name": "r²SCAN", "program": "dft", "known_error": "On metals of V to Ni other than oxides and halides in our tests, it told rightly whether a magnet has a net moment or is an antiferromagnet in 82 of 96, made strong magnets' net moments 14% too large on average, and gave moments to 13 of 22 that have no magnetic order. Its competing phases and elements may have used any of our builds. Put on one zero, their energies agreed within 0.13 meV per atom in nine of ten, but about one magnetic run in fifty ended in another state."}, "notes": ["The moments are spins alone, and a site's is that within a sphere whose radius is about 0.4 of its atom's shortest bond.", "r²SCAN puts the magnetic metals Cr, Fe and Co too low in energy beside many of their compounds, so one that has been made can seem unstable, most of all where that element is among its competing phases.", "Plain r²SCAN's moments in the antiferromagnetic metals that we tested were about right where the measured ones are large, but 1 to 2 μB too high where those are about 2 μB or less. Plain r²SCAN also gives moments, small or large, to many metals that have no magnetic order."], "caution": "Some of these results are doubtful; see the notes after them.", "structure": {"origin_choice": 2, "cell": {"a": 4.171, "b": 5.128, "c": 4.786}, "sites": [["Co", "2a", 0.25, 0.25, 0.1546], ["Zn", "4e", 0.25, 0.0032, 0.6526], ["Ga", "2b", 0.25, 0.75, 0.1265]], "relaxed_in": "r²SCAN", "starting_structure": "a calculated one from the Open Quantum Materials Database"}, "values": {"magnetic_order": "antiferromagnetic", "kind_of_order_is_decided_in_this_method": true, "net_moment_μB_per_formula_unit": 0.0, "site_moments_μB": {"Co": [0.68, -0.68]}, "list_of_orders": [{"order": "the ground state's order (spins opposed in half of the Co–Co pairs at 3.60 Å, half at 4.68 Å, none at 4.78 Å and none at 5.10 Å)", "energy_meV_per_magnetic_atom": -3.0}, {"order": "spins opposed in half of the Co–Co pairs at 3.60 Å, half at 4.68 Å, none at 4.78 Å and all at 5.10 Å (0.5 μB on Co)", "energy_meV_per_magnetic_atom": -1.6}, {"order": "spins opposed in all of the Co–Co pairs at 3.60 Å, none at 4.68 Å, all at 4.78 Å and none at 5.10 Å (0.4 μB on Co)", "energy_meV_per_magnetic_atom": -1.5}, {"order": "spins opposed in none of the Co–Co pairs at 3.60 Å, all at 4.68 Å, all at 4.78 Å and none at 5.10 Å (0.4 μB on Co)", "energy_meV_per_magnetic_atom": -1.2}, {"order": "no moments", "energy_meV_per_magnetic_atom": 0}]}, "ground_state": {"method": "r²SCAN", "program": "dft", "energy_above_hull_meV_per_atom": 112}, "notes_on_the_results": {"notes": ["By their coarse meshes of k-points, the list's energies can be several meV off.", "Spins are opposed in half of the Co–Co pairs at 3.62 Å and in all at 4.17 Å. The spins form alternating (102) layers, 2.1 Å apart. DFT often gives a metal weak moments that the real one lacks, so this one's may not be real.", "This is the lowest state found from 13 collinear starts. The list's distances and energies, per Co, are from rougher runs with fewer k-points, on the structure relaxed from parallel spins. With the two compared states relaxed and with the full k-points, this state lies 6.9 meV per Co below the state without moments.", "In its magnetic order, a distortion shifts atoms by up to 0.02 Å, which is averaged out in the structure that is given."]}}